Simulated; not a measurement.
{"material": "VPd₃ on GaAs(001)", "family": "metallic compounds on III–V and II–VI semiconductors", "design": {"semiconductor": "GaAs", "face": "(001)", "contact": "VPd3"}, "name": "VPd₃ on GaAs(001)", "semiconductor": "GaAs", "semiconductor_face": "(001)", "contact": "VPd3", "contact_structure": "relaxed from COD 2311010", "contact_space_group": "I4/mmm", "spin": "none, so any magnetic order is left out", "terminating_element": null, "segregated_element": null, "method": "Periodic cells of alternating semiconductor and contact, each with two interfaces and its own orientation of the contact, which takes the strain. The learned potential PET-MAD chose each cell's endings and arrangement. Our DFT code then relaxed all but the semiconductor's middle in r²SCAN (PAW, 480 eV). A barrier joins r²SCAN's Fermi level to the bulk's HSE06 band edges through the electrostatic potential in that middle, with spin–orbit coupling in the valence edge. It and the interface energy are means of the cell's two interfaces. The interface energy is against the bulk semiconductor and the strained contact, whose strain energy is the learned potential's, at the chemical potentials given, which are in the middle of any range that is left free, and against the pure element for any added atoms. That with no reservoir has each cell at the potentials that favour it least, of those that the two crystals allow. A relaxation has settled once its forces are under 0.12 eV/Å and the next step promises under 0.03 eV, or once they are under 0.35 eV/Å and two steps have gained under 0.03 eV.", "check_against_measurements": {"summary": "This method failed its comparison with measurements on such contacts. Against 47 published barriers of cleanly laid contacts on III–V crystals, nearly all pure metals and two on an antimony-covered face, it was 0.30 eV off (root mean square), and 0.19 eV too low on average. The difference between two contacts on one crystal was 0.22 eV off, which is worse than the 0.17 eV of predicting none, though the difference between two semiconductors under one metal did beat that. These compounds, the ordered alloys and interface energies are unchecked. So these values are this method's, and aren't known to be a real contact's.", "properties": {}}, "notes": ["arsenic's chemical potential is against its layers as r²SCAN relaxed them, which lie much further apart than in grey arsenic", "every interface is clean and at 0 K; the search lets the outer 3 to 4 Å of each crystal mix, which for a reactive metal can take up most or all of the contact, as that may be only 11 Å thick", "the search is short and can miss the lowest arrangement, and the barriers have no image lowering or band bending", "the k-mesh is shifted to leave out the zone's centre, so states at a band's very edge aren't sampled; a negative barrier means that the Fermi level lies in the band, and its size is rough", "VASP supplied the band edges' small steps from the k-mesh to the true extrema, and the spin–orbit shift"], "caution": "Some of these results are doubtful; see the notes after them.", "electron_barrier_eV": 0.64, "hole_barrier_eV": 0.58, "hse06_band_gap_eV": 1.23, "interface_energy_J_per_m2": 0.37, "interface_energy_with_no_reservoir_J_per_m2": 0.65, "values_are": "means over the cells", "cells_without_a_result": 0, "barrier_standard_error_eV": 0.07, "barrier_standard_error_is": "from the 0.14 eV by which such a contact's cells usually scatter", "chemical_potentials_against_the_elements_eV": {"Ga": -0.45, "As": -0.45, "V": -0.49, "Pd": -0.16}, "cells": [{"contact_face": "(001)", "contact_strains_percent": [4.4, 4.4], "area_angstrom2": 64.3, "formula": "As28Ga32Pd46V12", "electron_barrier_eV": 0.57, "hole_barrier_eV": 0.65, "interface_energy_J_per_m2": 0.21, "depth_of_the_deepest_atom_whose_bonding_differs_from_the_bulks_angstrom": 4.2, "k_mesh": [4, 4, 1], "largest_force_eV_per_angstrom": 0.046, "relaxation_settled": true, "thickest_mixed_layer_angstrom": 0.3, "contact_atoms": 58, "contact_atoms_over_3.6_angstrom_from_the_semiconductors": 32, "structure_from_the_learned_potential": {"lattice_angstrom": [[8.019, 0.0, 0.0], [0.0, 8.019, 0.0], [2.0, 2.011, 34.466]], "species": ["V", "V", "V", "Pd", "Pd", "V", "Pd", "Pd", "Pd", "Pd", "Pd", "Pd", "Pd", "Pd", "Pd", "Pd", "Ga", "Ga", "Ga", "Ga", "Pd", "As", "As", "As", "As", "Ga", "Ga", "Ga", "Ga", "As", "As", "As", "As", "Ga", "Ga", "Ga", "Ga", "As", "As", "As", "As", "Ga", "Ga", "Ga", "Ga", "As", "As", "As", "As", "Ga", "Ga", "Ga", "Ga", "As", "As", "As", "As", "Ga", "Ga", "Ga", "Ga", "As", "As", "As", "As", "Ga", "Ga", "Ga", "Ga", "As", "As", "As", "As", "Pd", "Ga", "Ga", "Ga", "Ga", "Pd", "Pd", "Pd", "Pd", "Pd", "Pd", "Pd", "Pd", "Pd", "Pd", "Pd", "Pd", "V", "V", "V", "V", "Pd", "Pd", "Pd", "Pd", "Pd", "Pd", "Pd", "Pd", "V", "V", "V", "V", "Pd", "Pd", "Pd", "Pd", "Pd", "Pd", "Pd", "Pd", "Pd", "Pd", "Pd", "Pd"], "cartesian_positions_angstrom": [[4.021, 8.004, -13.565], [8.005, 8.016, -13.553], [0.009, 3.997, -13.541], [6.013, 5.969, -13.522], [6.022, 2.032, -13.522], [3.999, 4.005, -13.538], [2.007, 2.054, -13.521], [2.017, 5.947, -13.522], [2.004, 8.01, -11.808], [6.011, 8.01, -11.783], [0.004, 5.957, -11.722], [4.012, 1.973, -11.713], [0.003, 2.042, -11.709], [4.013, 6.027, -11.704], [5.972, 4.001, -11.643], [2.05, 4.0, -11.618], [6.0, 1.929, -10.065], [6.013, 6.075, -10.065], [2.018, 6.088, -10.066], [2.03, 1.914, -10.066], [0.006, 8.0, -9.741], [1.987, 4.0, -8.649], [6.035, 4.002, -8.642], [5.871, 8.013, -8.455], [2.154, 8.012, -8.443], [4.009, 4.009, -7.233], [0.003, 4.005, -7.155], [0.001, -0.004, -7.082], [4.017, 8.018, -6.871], [4.01, 5.933, -5.663], [4.011, 2.082, -5.663], [8.02, 5.997, -5.698], [8.02, 2.014, -5.697], [6.015, 2.005, -4.253], [6.015, 6.015, -4.253], [2.005, 2.005, -4.253], [2.005, 6.015, -4.253], [6.015, 4.01, -2.835], [6.015, 0.0, -2.835], [2.005, 4.01, -2.835], [2.005, 0.0, -2.835], [0.0, 0.0, -1.418], [0.0, 4.01, -1.418], [4.01, 0.0, -1.418], [4.01, 4.01, -1.418], [0.0, 2.005, 0.0], [0.0, 6.015, 0.0], [4.01, 2.005, 0.0], [4.01, 6.015, 0.0], [2.005, 6.015, 1.418], [2.005, 2.005, 1.418], [6.015, 6.015, 1.418], [6.015, 2.005, 1.418], [2.005, 0.0, 2.835], [2.005, 4.01, 2.835], [6.015, 0.0, 2.835], [6.015, 4.01, 2.835], [4.01, 4.01, 4.253], [4.01, 0.0, 4.253], [8.019, 4.01, 4.253], [8.019, 0.0, 4.253], [3.93, 6.014, 5.662], [3.995, 2.004, 5.698], [8.1, 6.014, 5.662], [8.031, 2.004, 5.698], [6.015, 6.019, 6.865], [6.013, 2.007, 7.082], [2.003, 2.005, 7.154], [2.004, 6.014, 7.232], [6.009, 4.161, 8.447], [6.009, 7.872, 8.448], [2.001, 3.99, 8.647], [2.001, 0.018, 8.646], [6.017, 2.008, 9.736], [4.081, 4.025, 10.062], [7.935, 4.016, 10.062], [4.079, 8.005, 10.062], [7.938, 8.012, 10.062], [2.001, 4.048, 11.622], [2.001, 7.974, 11.628], [7.995, 6.013, 11.703], [3.962, 2.004, 11.707], [4.025, 6.013, 11.708], [0.041, 2.003, 11.715], [6.011, 8.013, 11.789], [6.011, 4.011, 11.795], [3.961, 8.019, 13.518], [3.955, 4.006, 13.518], [0.042, 8.013, 13.518], [0.048, 4.011, 13.518], [2.0, 6.013, 13.531], [2.005, 2.008, 13.533], [6.008, 2.003, 13.547], [6.016, 6.019, 13.559], [6.012, 8.024, 15.367], [6.012, 4.002, 15.362], [2.003, 8.019, 15.394], [2.002, 4.006, 15.399], [-0.007, 2.002, 15.381], [0.001, 6.012, 15.382], [4.012, 2.002, 15.382], [4.004, 6.012, 15.381], [4.009, 4.002, 17.23], [4.005, 8.025, 17.23], [-0.011, 4.007, 17.229], [-0.006, 8.021, 17.229], [6.011, 2.005, 17.237], [6.017, 6.009, 17.22], [2.007, 2.0, 17.234], [2.002, 6.015, 17.234], [4.006, 2.003, 19.105], [4.01, 6.012, 19.058], [0.002, 2.003, 19.09], [-0.002, 6.012, 19.07], [6.012, 4.01, 19.085], [6.013, 8.012, 19.077], [2.003, 4.002, 19.078], [2.003, 8.02, 19.085]]}, "structure_relaxed_in_r2scan": {"lattice_angstrom": [[8.019, 0.0, 0.0], [0.0, 8.019, 0.0], [2.001, 2.009, 34.373]], "species": ["V", "V", "V", "Pd", "Pd", "V", "Pd", "Pd", "Pd", "Pd", "Pd", "Pd", "Pd", "Pd", "Pd", "Pd", "Ga", "Ga", "Ga", "Ga", "Pd", "As", "As", "As", "As", "Ga", "Ga", "Ga", "Ga", "As", "As", "As", "As", "Ga", "Ga", "Ga", "Ga", "As", "As", "As", "As", "Ga", "Ga", "Ga", "Ga", "As", "As", "As", "As", "Ga", "Ga", "Ga", "Ga", "As", "As", "As", "As", "Ga", "Ga", "Ga", "Ga", "As", "As", "As", "As", "Ga", "Ga", "Ga", "Ga", "As", "As", "As", "As", "Pd", "Ga", "Ga", "Ga", "Ga", "Pd", "Pd", "Pd", "Pd", "Pd", "Pd", "Pd", "Pd", "Pd", "Pd", "Pd", "Pd", "V", "V", "V", "V", "Pd", "Pd", "Pd", "Pd", "Pd", "Pd", "Pd", "Pd", "V", "V", "V", "V", "Pd", "Pd", "Pd", "Pd", "Pd", "Pd", "Pd", "Pd", "Pd", "Pd", "Pd", "Pd"], "cartesian_positions_angstrom": [[4.021, 8.007, -13.525], [8.006, 8.021, -13.518], [0.008, 3.998, -13.49], [6.009, 5.967, -13.487], [6.024, 2.041, -13.487], [4.001, 4.01, -13.486], [2.0, 2.066, -13.485], [2.014, 5.942, -13.485], [2.008, 8.014, -11.785], [6.012, 8.014, -11.761], [0.001, 5.966, -11.695], [4.012, 1.981, -11.686], [0.001, 2.04, -11.679], [4.012, 6.028, -11.672], [5.976, 4.004, -11.627], [2.048, 4.005, -11.6], [5.982, 1.943, -10.062], [5.992, 6.068, -10.06], [2.031, 6.082, -10.061], [2.042, 1.929, -10.062], [0.004, 8.003, -9.726], [1.988, 4.006, -8.64], [6.034, 4.007, -8.632], [5.853, 8.018, -8.485], [2.171, 8.018, -8.475], [4.009, 4.009, -7.235], [0.003, 4.008, -7.171], [0.001, -0.001, -7.123], [4.015, 8.018, -6.891], [4.01, 5.935, -5.665], [4.01, 2.083, -5.666], [8.02, 6.004, -5.708], [8.02, 2.014, -5.707], [6.015, 2.005, -4.253], [6.015, 6.015, -4.253], [2.005, 2.005, -4.253], [2.005, 6.015, -4.253], [6.015, 4.01, -2.835], [6.015, 0.0, -2.835], [2.005, 4.01, -2.835], [2.005, 0.0, -2.835], [0.0, 0.0, -1.418], [0.0, 4.01, -1.418], [4.01, 0.0, -1.418], [4.01, 4.01, -1.418], [0.0, 2.005, 0.0], [0.0, 6.015, 0.0], [4.01, 2.005, 0.0], [4.01, 6.015, 0.0], [2.005, 6.015, 1.418], [2.005, 2.005, 1.418], [6.015, 6.015, 1.418], [6.015, 2.005, 1.418], [2.005, 0.0, 2.835], [2.005, 4.01, 2.835], [6.015, 0.0, 2.835], [6.015, 4.01, 2.835], [4.01, 4.01, 4.253], [4.01, 0.0, 4.253], [8.019, 4.01, 4.253], [8.019, 0.0, 4.253], [3.929, 6.015, 5.668], [3.998, 2.005, 5.71], [8.097, 6.015, 5.668], [8.027, 2.005, 5.71], [6.013, 6.016, 6.898], [6.012, 2.006, 7.13], [2.003, 2.006, 7.176], [2.003, 6.014, 7.241], [6.01, 4.173, 8.487], [6.01, 7.858, 8.49], [2.001, 3.991, 8.646], [2.001, 0.018, 8.644], [6.016, 2.006, 9.741], [4.073, 4.041, 10.075], [7.949, 4.038, 10.074], [4.068, 7.985, 10.074], [7.953, 7.989, 10.074], [2.001, 4.048, 11.628], [2.001, 7.977, 11.637], [7.997, 6.013, 11.693], [3.966, 2.003, 11.704], [4.025, 6.013, 11.695], [0.038, 2.003, 11.708], [6.011, 8.015, 11.786], [6.011, 4.011, 11.795], [3.958, 8.016, 13.507], [3.948, 4.009, 13.506], [0.044, 8.015, 13.507], [0.054, 4.01, 13.507], [2.0, 6.01, 13.506], [2.002, 2.007, 13.508], [6.01, 1.999, 13.536], [6.012, 6.018, 13.544], [6.011, 8.028, 15.337], [6.011, 3.997, 15.326], [2.001, 8.021, 15.366], [2.001, 4.004, 15.376], [-0.008, 2.003, 15.351], [0.0, 6.013, 15.343], [4.011, 2.003, 15.346], [4.003, 6.013, 15.348], [4.011, 4.003, 17.199], [4.002, 8.024, 17.199], [-0.012, 4.013, 17.199], [-0.002, 8.014, 17.199], [6.006, 2.008, 17.21], [6.017, 6.007, 17.185], [2.009, 1.997, 17.205], [1.997, 6.018, 17.201], [4.003, 2.003, 19.081], [4.011, 6.013, 19.018], [0.0, 2.003, 19.059], [-0.007, 6.012, 19.035], [6.011, 4.013, 19.059], [6.011, 8.012, 19.047], [2.002, 4.004, 19.046], [2.002, 8.021, 19.058]]}}, {"contact_face": "(100)", "contact_strains_percent": [4.4, 3.5], "area_angstrom2": 64.3, "formula": "As34Ga35Pd46V13", "electron_barrier_eV": 0.53, "hole_barrier_eV": 0.7, "interface_energy_J_per_m2": 0.22, "k_mesh": [4, 4, 1], "largest_force_eV_per_angstrom": 0.076, "relaxation_settled": true, "thickest_mixed_layer_angstrom": 0.5, "contact_atoms": 59, "contact_atoms_over_3.6_angstrom_from_the_semiconductors": 30, "structure_from_the_learned_potential": {"lattice_angstrom": [[8.019, 0.0, 0.0], [0.0, 8.019, 0.0], [1.998, 2.471, 37.61]], "species": ["Pd", "Pd", "Pd", "Pd", "Pd", "Pd", "V", "V", "Ga", "Pd", "Pd", "V", "Pd", "Pd", "Pd", "Pd", "As", "As", "As", "As", "Ga", "Ga", "Ga", "Ga", "As", "As", "As", "As", "Ga", "Ga", "Ga", "Ga", "As", "As", "As", "As", "Ga", "Ga", "Ga", "Ga", "As", "As", "As", "As", "Ga", "Ga", "Ga", "Ga", "As", "As", "As", "As", "Ga", "Ga", "Ga", "Ga", "As", "As", "As", "As", "Ga", "Ga", "Ga", "Ga", "As", "As", "As", "As", "Ga", "Ga", "Ga", "Ga", "As", "As", "As", "As", "Ga", "Ga", "Ga", "Ga", "Pd", "Pd", "Pd", "Pd", "As", "As", "Ga", "Ga", "Pd", "Pd", "V", "V", "Pd", "Pd", "Pd", "Pd", "V", "V", "Pd", "Pd", "Pd", "Pd", "Pd", "Pd", "V", "V", "Pd", "Pd", "Pd", "Pd", "Pd", "Pd", "V", "V", "Pd", "Pd", "Pd", "Pd", "Pd", "Pd", "V", "V", "Pd", "Pd", "Pd", "Pd", "Pd", "Pd"], "cartesian_positions_angstrom": [[7.967, 1.997, -14.902], [4.078, 1.995, -14.904], [2.013, 4.018, -14.907], [2.013, 7.991, -14.906], [6.022, 3.927, -14.818], [6.023, 0.06, -14.817], [4.018, 6.007, -14.822], [8.024, 6.007, -14.822], [2.015, 1.997, -13.377], [6.019, 6.002, -13.078], [2.01, 6.003, -13.045], [6.021, 1.994, -12.989], [0.022, 0.051, -12.911], [8.039, 3.945, -12.913], [4.001, 3.941, -12.911], [4.004, 0.048, -12.91], [4.019, 6.006, -11.466], [8.018, 6.008, -11.467], [7.965, 1.999, -11.331], [4.078, 1.995, -11.328], [2.008, 6.008, -9.991], [6.019, 6.008, -9.968], [2.01, 2.0, -9.889], [6.021, 2.0, -9.819], [2.007, 4.026, -8.533], [2.007, 7.991, -8.535], [6.016, 7.982, -8.502], [6.016, 4.035, -8.5], [4.006, 4.014, -7.086], [0.006, 4.014, -7.087], [4.006, 8.011, -7.088], [0.006, 8.011, -7.088], [4.004, 6.013, -5.673], [4.008, 2.002, -5.682], [8.025, 6.012, -5.673], [8.022, 2.002, -5.682], [6.015, 2.005, -4.253], [6.015, 6.015, -4.253], [2.005, 2.005, -4.253], [2.005, 6.015, -4.253], [6.015, 4.01, -2.835], [6.015, 0.0, -2.835], [2.005, 4.01, -2.835], [2.005, 0.0, -2.835], [0.0, 0.0, -1.418], [0.0, 4.01, -1.418], [4.01, 0.0, -1.418], [4.01, 4.01, -1.418], [0.0, 2.005, 0.0], [0.0, 6.015, 0.0], [4.01, 2.005, 0.0], [4.01, 6.015, 0.0], [2.005, 6.015, 1.418], [2.005, 2.005, 1.418], [6.015, 6.015, 1.418], [6.015, 2.005, 1.418], [2.005, 0.0, 2.835], [2.005, 4.01, 2.835], [6.015, 0.0, 2.835], [6.015, 4.01, 2.835], [4.01, 4.01, 4.253], [4.01, 0.0, 4.253], [8.019, 4.01, 4.253], [8.019, 0.0, 4.253], [4.009, 6.022, 5.676], [4.009, 1.997, 5.684], [8.018, 6.022, 5.676], [8.018, 1.997, 5.684], [6.013, 6.057, 7.084], [2.003, 6.057, 7.083], [6.014, 1.955, 7.101], [2.004, 1.955, 7.101], [6.012, 4.029, 8.473], [2.003, 4.029, 8.474], [2.003, 7.99, 8.586], [6.013, 7.99, 8.586], [4.008, 3.726, 9.869], [8.017, 3.726, 9.87], [-0.003, 0.275, 10.038], [4.007, 0.275, 10.038], [2.007, 4.342, 11.54], [6.017, 4.342, 11.541], [0.002, 2.181, 11.689], [4.012, 2.182, 11.689], [-0.001, 6.059, 11.684], [4.009, 6.058, 11.685], [6.018, 0.685, 12.094], [2.006, 0.685, 12.094], [2.004, 6.475, 13.383], [6.014, 6.476, 13.384], [4.011, 4.385, 13.57], [0.001, 4.385, 13.569], [2.004, 2.573, 13.664], [6.014, 2.572, 13.664], [4.011, 0.414, 13.75], [0.001, 0.416, 13.755], [6.01, 0.461, 15.44], [2.007, 0.461, 15.44], [6.014, 4.527, 15.448], [2.005, 4.527, 15.448], [0.0, 2.544, 15.474], [4.01, 2.538, 15.472], [0.0, 6.354, 15.389], [4.01, 6.358, 15.39], [4.009, 4.472, 17.274], [-0.0, 4.472, 17.29], [4.011, 0.439, 17.255], [0.001, 0.438, 17.238], [6.015, 6.537, 17.256], [2.008, 6.537, 17.256], [6.014, 2.409, 17.267], [2.007, 2.409, 17.267], [1.997, 0.462, 19.083], [6.021, 0.462, 19.083], [2.007, 4.47, 19.094], [6.016, 4.47, 19.094], [4.011, 2.524, 19.091], [0.002, 2.495, 19.083], [4.011, 6.405, 19.096], [0.001, 6.433, 19.089], [0.002, 4.466, 20.918], [4.011, 4.465, 20.927], [0.002, 0.459, 20.947], [4.011, 0.459, 20.864], [1.99, 6.544, 20.921], [6.033, 6.545, 20.921], [1.99, 2.395, 20.919], [6.033, 2.393, 20.919]]}, "structure_relaxed_in_r2scan": {"lattice_angstrom": [[8.019, 0.0, 0.0], [0.0, 8.019, 0.0], [2.002, 2.462, 37.518]], "species": ["Pd", "Pd", "Pd", "Pd", "Pd", "Pd", "V", "V", "Ga", "Pd", "Pd", "V", "Pd", "Pd", "Pd", "Pd", "As", "As", "As", "As", "Ga", "Ga", "Ga", "Ga", "As", "As", "As", "As", "Ga", "Ga", "Ga", "Ga", "As", "As", "As", "As", "Ga", "Ga", "Ga", "Ga", "As", "As", "As", "As", "Ga", "Ga", "Ga", "Ga", "As", "As", "As", "As", "Ga", "Ga", "Ga", "Ga", "As", "As", "As", "As", "Ga", "Ga", "Ga", "Ga", "As", "As", "As", "As", "Ga", "Ga", "Ga", "Ga", "As", "As", "As", "As", "Ga", "Ga", "Ga", "Ga", "Pd", "Pd", "Pd", "Pd", "As", "As", "Ga", "Ga", "Pd", "Pd", "V", "V", "Pd", "Pd", "Pd", "Pd", "V", "V", "Pd", "Pd", "Pd", "Pd", "Pd", "Pd", "V", "V", "Pd", "Pd", "Pd", "Pd", "Pd", "Pd", "V", "V", "Pd", "Pd", "Pd", "Pd", "Pd", "Pd", "V", "V", "Pd", "Pd", "Pd", "Pd", "Pd", "Pd"], "cartesian_positions_angstrom": [[8.041, 1.997, -14.925], [3.999, 1.997, -14.934], [2.01, 4.044, -14.876], [2.01, 7.964, -14.88], [6.02, 3.795, -14.824], [6.02, 0.197, -14.82], [3.912, 6.005, -14.794], [8.127, 6.005, -14.795], [2.014, 1.992, -13.354], [6.019, 6.005, -13.296], [2.01, 6.006, -12.977], [6.02, 1.996, -13.042], [-0.014, 0.043, -12.918], [8.004, 3.95, -12.918], [4.033, 3.948, -12.919], [4.031, 0.045, -12.919], [4.099, 6.006, -11.496], [7.94, 6.006, -11.494], [7.973, 1.997, -11.331], [4.069, 1.997, -11.329], [2.01, 6.008, -10.074], [6.019, 6.009, -9.929], [2.01, 1.999, -9.902], [6.021, 2.0, -9.836], [2.008, 4.042, -8.553], [2.008, 7.976, -8.554], [6.018, 7.992, -8.483], [6.018, 4.028, -8.482], [3.995, 4.015, -7.097], [0.02, 4.015, -7.097], [3.995, 8.008, -7.097], [0.02, 8.008, -7.097], [4.004, 6.012, -5.666], [4.004, 2.002, -5.679], [8.027, 6.012, -5.666], [8.026, 2.002, -5.68], [6.015, 2.005, -4.253], [6.015, 6.015, -4.253], [2.005, 2.005, -4.253], [2.005, 6.015, -4.253], [6.015, 4.01, -2.835], [6.015, 0.0, -2.835], [2.005, 4.01, -2.835], [2.005, 0.0, -2.835], [0.0, 0.0, -1.418], [0.0, 4.01, -1.418], [4.01, 0.0, -1.418], [4.01, 4.01, -1.418], [0.0, 2.005, 0.0], [0.0, 6.015, 0.0], [4.01, 2.005, 0.0], [4.01, 6.015, 0.0], [2.005, 6.015, 1.418], [2.005, 2.005, 1.418], [6.015, 6.015, 1.418], [6.015, 2.005, 1.418], [2.005, 0.0, 2.835], [2.005, 4.01, 2.835], [6.015, 0.0, 2.835], [6.015, 4.01, 2.835], [4.01, 4.01, 4.253], [4.01, 0.0, 4.253], [8.019, 4.01, 4.253], [8.019, 0.0, 4.253], [4.01, 6.022, 5.663], [4.01, 2.003, 5.695], [8.02, 6.023, 5.662], [8.02, 2.002, 5.696], [6.016, 6.066, 7.071], [2.005, 6.066, 7.072], [6.015, 1.969, 7.133], [2.006, 1.969, 7.133], [6.021, 4.068, 8.484], [2.001, 4.068, 8.484], [2.006, 7.984, 8.581], [6.016, 7.984, 8.581], [4.012, 3.734, 9.875], [8.021, 3.73, 9.9], [0.002, 0.254, 10.061], [4.011, 0.266, 10.063], [2.004, 4.338, 11.558], [6.02, 4.338, 11.56], [0.002, 2.183, 11.702], [4.012, 2.196, 11.673], [0.002, 6.105, 11.804], [4.012, 6.102, 11.819], [6.053, 0.704, 12.089], [1.971, 0.704, 12.091], [1.992, 6.491, 13.396], [6.032, 6.492, 13.395], [4.011, 4.357, 13.638], [0.003, 4.349, 13.612], [2.01, 2.541, 13.677], [6.013, 2.539, 13.677], [4.012, 0.365, 13.654], [0.003, 0.418, 13.864], [5.935, 0.455, 15.441], [2.089, 0.454, 15.44], [5.926, 4.5, 15.456], [2.099, 4.499, 15.461], [0.002, 2.636, 15.481], [4.012, 2.435, 15.46], [0.002, 6.236, 15.376], [4.012, 6.419, 15.407], [4.014, 4.448, 17.245], [-0.001, 4.474, 17.298], [4.015, 0.426, 17.361], [-0.0, 0.423, 17.094], [6.023, 6.551, 17.23], [2.001, 6.557, 17.23], [6.012, 2.37, 17.248], [2.012, 2.363, 17.248], [1.928, 0.45, 19.061], [6.096, 0.45, 19.059], [1.916, 4.462, 19.036], [6.108, 4.462, 19.045], [4.012, 2.622, 19.064], [0.002, 2.404, 19.044], [4.012, 6.281, 19.055], [0.002, 6.507, 19.05], [0.006, 4.45, 20.821], [4.009, 4.457, 20.899], [0.006, 0.449, 21.032], [4.008, 0.442, 20.727], [1.996, 6.556, 20.858], [6.028, 6.564, 20.858], [1.994, 2.362, 20.859], [6.029, 2.355, 20.859]]}}, {"contact_face": "(110)", "contact_strains_percent": [3.5, -1.6], "area_angstrom2": 64.3, "formula": "As31Ga31Pd55V15", "electron_barrier_eV": 0.72, "hole_barrier_eV": 0.51, "interface_energy_J_per_m2": 0.51, "rough_electron_barriers_at_the_semiconductors_upper_and_lower_faces_from_the_field_in_its_middle_eV": [0.93, 0.51], "depth_of_the_deepest_atom_whose_bonding_differs_from_the_bulks_angstrom": 4.3, "k_mesh": [4, 4, 1], "largest_force_eV_per_angstrom": 0.046, "relaxation_settled": true, "thickest_mixed_layer_angstrom": 2.9, "contact_atoms": 70, "contact_atoms_over_3.6_angstrom_from_the_semiconductors": 39, "structure_from_the_learned_potential": {"lattice_angstrom": [[-8.019, 0.0, 0.0], [-4.01, -8.019, 0.0], [2.2, 1.499, 37.043]], "species": ["Pd", "Pd", "Pd", "Pd", "Pd", "Pd", "V", "V", "V", "Pd", "Pd", "Pd", "Ga", "Pd", "Pd", "Pd", "Pd", "Pd", "Pd", "Ga", "Ga", "Pd", "As", "As", "As", "As", "Pd", "Ga", "Ga", "Ga", "Ga", "As", "As", "As", "As", "Ga", "Ga", "Ga", "Ga", "As", "As", "As", "As", "Ga", "Ga", "Ga", "Ga", "As", "As", "As", "As", "Ga", "Ga", "Ga", "Ga", "As", "As", "As", "As", "Ga", "Ga", "Ga", "Ga", "As", "As", "As", "As", "Ga", "Ga", "Ga", "Ga", "As", "As", "As", "As", "Ga", "Ga", "Ga", "Ga", "Pd", "Pd", "Pd", "As", "As", "Pd", "Pd", "Pd", "Pd", "Pd", "As", "Pd", "Pd", "Pd", "V", "V", "V", "Pd", "Pd", "Pd", "Pd", "Pd", "Pd", "V", "V", "V", "Pd", "Pd", "Pd", "Pd", "Pd", "Pd", "Pd", "Pd", "Pd", "V", "V", "V", "Pd", "Pd", "Pd", "Pd", "Pd", "Pd", "Pd", "Pd", "Pd", "V", "V", "V", "Pd", "Pd", "Pd"], "cartesian_positions_angstrom": [[-6.696, -2.181, -13.722], [-2.753, -4.86, -13.675], [-10.672, -7.536, -13.676], [-6.729, -7.525, -13.676], [-6.649, -4.846, -13.643], [-2.682, -2.183, -13.594], [-4.684, -6.216, -12.589], [-8.82, -3.644, -12.485], [-4.63, -0.853, -12.504], [-0.694, -0.787, -12.346], [-8.694, -6.163, -12.352], [-4.675, -3.415, -12.209], [-6.878, -2.263, -11.274], [-2.82, -4.979, -10.961], [-10.615, -7.698, -10.923], [-6.9, -7.667, -10.896], [-6.718, -4.786, -10.88], [-2.124, -2.38, -10.654], [-4.807, -1.644, -10.008], [-4.74, -6.421, -10.034], [-8.764, -6.072, -9.781], [-7.769, -1.876, -9.009], [-1.968, -3.985, -8.744], [-2.1, -0.63, -8.707], [-5.923, -3.716, -8.691], [-10.034, -7.963, -8.495], [-6.578, -6.173, -8.334], [-7.976, -3.959, -7.198], [-3.931, -3.975, -7.199], [-4.106, -8.005, -7.095], [-3.996, -0.099, -7.08], [-4.02, -5.971, -5.719], [-7.989, -6.006, -5.732], [-8.033, -2.01, -5.66], [-4.003, -2.058, -5.654], [-6.015, -2.005, -4.253], [-2.005, -2.005, -4.253], [-6.015, -6.015, -4.253], [-10.024, -6.015, -4.253], [-6.015, 0.0, -2.835], [-2.005, 0.0, -2.835], [-6.015, -4.01, -2.835], [-2.005, -4.01, -2.835], [-4.01, -4.01, -1.418], [-8.019, -4.01, -1.418], [0.0, 0.0, -1.418], [-4.01, 0.0, -1.418], [-4.01, -2.005, 0.0], [-8.019, -2.005, 0.0], [-4.01, -6.015, 0.0], [-8.019, -6.015, 0.0], [-10.024, -6.015, 1.418], [-6.015, -6.015, 1.418], [-6.015, -2.005, 1.418], [-2.005, -2.005, 1.418], [-2.005, -4.01, 2.835], [-6.015, -4.01, 2.835], [-6.015, 0.0, 2.835], [-2.005, 0.0, 2.835], [-8.019, -8.019, 4.253], [-4.01, -8.019, 4.253], [-4.01, -4.01, 4.253], [-8.019, -4.01, 4.253], [-8.02, -6.015, 5.645], [-4.027, -6.016, 5.651], [-3.972, -2.013, 5.705], [-7.982, -1.999, 5.704], [-10.03, -6.012, 7.038], [-6.024, -6.021, 7.076], [-1.955, -1.915, 7.149], [-5.967, -2.073, 7.153], [-6.102, 0.0, 8.46], [-2.077, -3.999, 8.46], [-6.194, -4.098, 8.547], [-6.208, -7.931, 8.559], [-4.093, -4.362, 9.818], [-4.108, -7.668, 9.835], [-8.891, -4.586, 10.462], [-9.0, -7.493, 10.533], [-6.489, -4.493, 11.004], [-6.563, -7.483, 11.039], [-2.994, -5.987, 11.37], [-2.478, -1.948, 11.476], [-6.498, -2.026, 11.556], [-0.367, -0.537, 12.356], [-4.21, -3.597, 12.434], [-8.478, -6.012, 12.555], [-8.632, -3.283, 12.57], [-4.529, -0.799, 12.585], [-5.041, -6.085, 12.706], [-10.487, -7.303, 13.91], [-6.539, -4.555, 13.924], [-2.488, -1.978, 14.001], [-6.502, -2.008, 14.021], [-6.617, -7.462, 13.99], [-2.38, -4.729, 14.038], [-0.436, -0.671, 15.231], [-4.507, -6.017, 15.22], [-4.49, -3.346, 15.261], [-8.471, -6.024, 15.276], [-8.538, -3.347, 15.308], [-4.552, -0.684, 15.302], [-10.512, -7.363, 16.592], [-6.508, -4.668, 16.596], [-2.499, -1.999, 16.68], [-6.486, -7.369, 16.605], [-2.505, -4.709, 16.607], [-6.512, -2.03, 16.696], [-4.507, -6.026, 17.948], [-8.537, -3.358, 17.991], [-4.492, -0.677, 17.977], [-0.505, -0.681, 17.971], [-8.503, -6.03, 17.969], [-4.476, -3.353, 17.976], [-6.506, -2.024, 19.294], [-6.506, -7.368, 19.299], [-2.494, -4.703, 19.306], [-2.493, -2.01, 19.359], [-10.521, -7.355, 19.308], [-6.501, -4.689, 19.305], [-0.47, -0.682, 20.689], [-8.495, -6.03, 20.659], [-4.518, -3.351, 20.678], [-8.492, -3.355, 20.672], [-4.527, -0.682, 20.648], [-4.517, -6.03, 20.654], [-6.499, -4.684, 21.994], [-2.491, -2.015, 22.058], [-10.522, -7.348, 22.045], [-2.498, -4.703, 21.938], [-6.51, -2.017, 22.034], [-6.502, -7.39, 21.972]]}, "structure_relaxed_in_r2scan": {"lattice_angstrom": [[-8.019, 0.0, 0.0], [-4.01, -8.019, 0.0], [2.202, 1.492, 37.026]], "species": ["Pd", "Pd", "Pd", "Pd", "Pd", "Pd", "V", "V", "V", "Pd", "Pd", "Pd", "Ga", "Pd", "Pd", "Pd", "Pd", "Pd", "Pd", "Ga", "Ga", "Pd", "As", "As", "As", "As", "Pd", "Ga", "Ga", "Ga", "Ga", "As", "As", "As", "As", "Ga", "Ga", "Ga", "Ga", "As", "As", "As", "As", "Ga", "Ga", "Ga", "Ga", "As", "As", "As", "As", "Ga", "Ga", "Ga", "Ga", "As", "As", "As", "As", "Ga", "Ga", "Ga", "Ga", "As", "As", "As", "As", "Ga", "Ga", "Ga", "Ga", "As", "As", "As", "As", "Ga", "Ga", "Ga", "Ga", "Pd", "Pd", "Pd", "As", "As", "Pd", "Pd", "Pd", "Pd", "Pd", "As", "Pd", "Pd", "Pd", "V", "V", "V", "Pd", "Pd", "Pd", "Pd", "Pd", "Pd", "V", "V", "V", "Pd", "Pd", "Pd", "Pd", "Pd", "Pd", "Pd", "Pd", "Pd", "V", "V", "V", "Pd", "Pd", "Pd", "Pd", "Pd", "Pd", "Pd", "Pd", "Pd", "V", "V", "V", "Pd", "Pd", "Pd"], "cartesian_positions_angstrom": [[-6.698, -2.175, -13.734], [-2.739, -4.848, -13.677], [-10.673, -7.527, -13.671], [-6.715, -7.521, -13.692], [-6.67, -4.843, -13.655], [-2.675, -2.169, -13.595], [-4.699, -6.186, -12.569], [-8.821, -3.619, -12.462], [-4.629, -0.839, -12.496], [-0.69, -0.801, -12.337], [-8.677, -6.164, -12.386], [-4.687, -3.42, -12.24], [-6.84, -2.264, -11.293], [-2.821, -4.966, -10.972], [-10.608, -7.683, -10.921], [-6.9, -7.681, -10.919], [-6.684, -4.804, -10.915], [-2.137, -2.368, -10.612], [-4.785, -1.627, -9.956], [-4.737, -6.446, -10.02], [-8.752, -6.051, -9.834], [-7.729, -1.826, -9.045], [-1.993, -3.99, -8.738], [-2.069, -0.593, -8.692], [-5.948, -3.687, -8.724], [-9.986, -7.954, -8.488], [-6.615, -6.132, -8.362], [-7.995, -3.937, -7.225], [-3.956, -3.986, -7.213], [-4.061, -8.043, -7.099], [-3.956, -0.094, -7.071], [-4.026, -5.992, -5.73], [-7.992, -5.989, -5.727], [-8.029, -2.017, -5.64], [-4.005, -2.065, -5.65], [-6.015, -2.005, -4.253], [-2.005, -2.005, -4.253], [-6.015, -6.015, -4.253], [-10.024, -6.015, -4.253], [-6.015, 0.0, -2.835], [-2.005, 0.0, -2.835], [-6.015, -4.01, -2.835], [-2.005, -4.01, -2.835], [-4.01, -4.01, -1.418], [-8.019, -4.01, -1.418], [0.0, 0.0, -1.418], [-4.01, 0.0, -1.418], [-4.01, -2.005, 0.0], [-8.019, -2.005, 0.0], [-4.01, -6.015, 0.0], [-8.019, -6.015, 0.0], [-10.024, -6.015, 1.418], [-6.015, -6.015, 1.418], [-6.015, -2.005, 1.418], [-2.005, -2.005, 1.418], [-2.005, -4.01, 2.835], [-6.015, -4.01, 2.835], [-6.015, 0.0, 2.835], [-2.005, 0.0, 2.835], [-8.019, -8.019, 4.253], [-4.01, -8.019, 4.253], [-4.01, -4.01, 4.253], [-8.019, -4.01, 4.253], [-8.024, -6.015, 5.653], [-4.036, -6.016, 5.649], [-3.976, -2.011, 5.693], [-7.981, -1.998, 5.698], [-10.043, -6.019, 7.041], [-6.029, -6.025, 7.092], [-1.961, -1.912, 7.137], [-5.964, -2.08, 7.148], [-6.098, -0.004, 8.467], [-2.079, -3.998, 8.44], [-6.215, -4.086, 8.554], [-6.216, -7.949, 8.559], [-4.103, -4.401, 9.783], [-4.119, -7.672, 9.832], [-8.898, -4.572, 10.456], [-8.98, -7.482, 10.531], [-6.487, -4.497, 11.037], [-6.546, -7.482, 11.069], [-2.984, -5.977, 11.384], [-2.47, -1.968, 11.493], [-6.511, -2.015, 11.598], [-0.352, -0.503, 12.399], [-4.224, -3.585, 12.438], [-8.471, -6.01, 12.538], [-8.623, -3.268, 12.56], [-4.528, -0.816, 12.578], [-5.028, -6.027, 12.693], [-10.464, -7.317, 13.924], [-6.546, -4.552, 13.961], [-2.482, -1.978, 14.026], [-6.516, -2.002, 14.035], [-6.632, -7.433, 13.96], [-2.392, -4.737, 14.028], [-0.432, -0.67, 15.228], [-4.508, -6.018, 15.19], [-4.478, -3.34, 15.261], [-8.475, -6.023, 15.271], [-8.546, -3.341, 15.316], [-4.529, -0.679, 15.297], [-10.521, -7.364, 16.58], [-6.505, -4.684, 16.619], [-2.503, -2.005, 16.67], [-6.486, -7.374, 16.61], [-2.499, -4.72, 16.603], [-6.507, -2.034, 16.695], [-4.504, -6.029, 17.917], [-8.537, -3.359, 17.985], [-4.493, -0.678, 17.966], [-0.493, -0.682, 17.962], [-8.5, -6.031, 17.957], [-4.468, -3.353, 17.972], [-6.506, -2.022, 19.295], [-6.505, -7.365, 19.277], [-2.489, -4.701, 19.303], [-2.49, -2.006, 19.348], [-10.521, -7.35, 19.294], [-6.497, -4.69, 19.292], [-0.466, -0.682, 20.671], [-8.493, -6.03, 20.642], [-4.511, -3.352, 20.662], [-8.49, -3.356, 20.661], [-4.528, -0.682, 20.639], [-4.51, -6.029, 20.629], [-6.497, -4.683, 21.969], [-2.491, -2.01, 22.034], [-10.52, -7.37, 22.023], [-2.487, -4.706, 21.934], [-6.512, -2.021, 22.014], [-6.498, -7.391, 21.956]]}}, {"contact_face": "(001)", "contact_strains_percent": [4.4, 4.4], "area_angstrom2": 80.4, "formula": "As38Ga40Pd59V15", "electron_barrier_eV": 0.75, "hole_barrier_eV": 0.47, "interface_energy_J_per_m2": 0.52, "depth_of_the_deepest_atom_whose_bonding_differs_from_the_bulks_angstrom": 4.2, "k_mesh": [4, 4, 1], "largest_force_eV_per_angstrom": 0.079, "relaxation_settled": true, "thickest_mixed_layer_angstrom": 3.0, "contact_atoms": 74, "contact_atoms_over_3.6_angstrom_from_the_semiconductors": 38, "structure_from_the_learned_potential": {"lattice_angstrom": [[4.01, 8.019, 0.0], [-8.019, 4.01, 0.0], [3.144, -3.071, 35.356]], "species": ["V", "V", "V", "V", "Pd", "Pd", "V", "Pd", "Pd", "Pd", "As", "As", "Pd", "Pd", "Pd", "Pd", "Pd", "Pd", "Pd", "Pd", "As", "Pd", "Ga", "Pd", "Ga", "Ga", "Ga", "Ga", "Pd", "Pd", "As", "As", "As", "As", "As", "Ga", "Ga", "Ga", "Ga", "Ga", "As", "As", "As", "As", "As", "Ga", "Ga", "Ga", "Ga", "Ga", "As", "As", "As", "As", "As", "Ga", "Ga", "Ga", "Ga", "Ga", "As", "As", "As", "As", "As", "Ga", "Ga", "Ga", "Ga", "Ga", "As", "As", "As", "As", "As", "Ga", "Ga", "Ga", "Ga", "Ga", "As", "As", "As", "As", "As", "Ga", "Ga", "Ga", "Ga", "Ga", "As", "As", "As", "As", "As", "Ga", "Pd", "Ga", "Pd", "Ga", "Ga", "Ga", "Pd", "Pd", "Pd", "Pd", "Pd", "Pd", "Pd", "Pd", "Pd", "Pd", "Pd", "V", "V", "V", "Pd", "V", "Pd", "Pd", "Pd", "V", "Pd", "Pd", "Pd", "Pd", "Pd", "Pd", "Pd", "Pd", "Pd", "Pd", "V", "V", "V", "V", "V", "Pd", "Pd", "Pd", "Pd", "Pd", "Pd", "Pd", "Pd", "Pd", "Pd", "Pd", "Pd", "Pd", "Pd", "Pd"], "cartesian_positions_angstrom": [[-7.736, 4.142, -14.375], [-2.062, 3.374, -14.331], [1.141, 5.811, -14.303], [-4.431, 6.677, -14.339], [1.478, 8.63, -14.249], [0.708, 3.153, -14.279], [-1.228, 8.965, -14.231], [-1.591, 6.22, -14.23], [-4.053, 9.299, -14.207], [-4.753, 3.911, -14.085], [-6.345, 5.465, -12.768], [-2.948, 4.902, -12.492], [-0.94, 1.865, -12.51], [2.807, 7.029, -12.505], [-2.432, 10.559, -12.458], [0.006, 7.347, -12.362], [-2.908, 7.593, -12.295], [-3.742, 2.063, -12.222], [-5.67, 8.087, -12.274], [-0.429, 4.597, -12.234], [-4.031, 9.423, -11.003], [-4.729, 4.283, -10.897], [1.693, 8.589, -10.805], [-7.376, 4.922, -10.44], [-0.757, 2.96, -10.299], [-0.62, 6.147, -10.25], [-1.359, 9.805, -10.206], [-5.48, 6.58, -10.115], [1.761, 5.93, -10.055], [-2.963, 6.053, -9.842], [-1.985, 7.983, -8.622], [-5.964, 3.754, -8.643], [-1.998, 4.12, -8.53], [1.926, 7.863, -8.499], [1.945, 4.164, -8.385], [-8.006, 3.988, -7.197], [-4.043, 3.995, -7.119], [-3.995, 8.081, -7.094], [-0.052, 7.984, -7.071], [-0.075, 4.035, -7.011], [-4.021, 1.995, -5.684], [-4.002, 6.027, -5.714], [-3.994, 10.059, -5.672], [-0.003, 1.97, -5.712], [-0.005, 6.024, -5.625], [2.005, 6.015, -4.253], [-2.005, 2.005, -4.253], [-2.005, 6.015, -4.253], [-2.005, 10.024, -4.253], [-6.015, 6.015, -4.253], [2.005, 8.019, -2.835], [-2.005, 4.01, -2.835], [-2.005, 8.019, -2.835], [-6.015, 4.01, -2.835], [2.005, 4.01, -2.835], [-4.01, 8.019, -1.418], [4.01, 8.019, -1.418], [0.0, 4.01, -1.418], [0.0, 8.019, -1.418], [-4.01, 4.01, -1.418], [-4.01, 10.024, 0.0], [0.0, 2.005, 0.0], [0.0, 6.015, 0.0], [-4.01, 2.005, 0.0], [-4.01, 6.015, 0.0], [-2.005, 6.015, 1.418], [-2.005, 10.024, 1.418], [-6.015, 6.015, 1.418], [2.005, 6.015, 1.418], [-2.005, 2.005, 1.418], [-2.005, 8.019, 2.835], [-6.015, 4.01, 2.835], [2.005, 4.01, 2.835], [2.005, 8.019, 2.835], [-2.005, 4.01, 2.835], [0.0, 4.01, 4.253], [0.0, 8.019, 4.253], [-4.01, 4.01, 4.253], [-4.01, 8.019, 4.253], [0.0, 0.0, 4.253], [0.005, 6.005, 5.715], [-4.05, 2.013, 5.66], [-3.958, 6.012, 5.665], [-4.037, 10.022, 5.689], [-0.012, 2.007, 5.655], [-5.986, 5.932, 6.996], [-2.041, 2.108, 7.033], [-2.045, 10.041, 7.092], [2.004, 5.94, 7.158], [-1.989, 6.004, 7.167], [1.941, 8.116, 8.468], [-6.02, 4.019, 8.533], [-5.86, 7.811, 8.567], [-1.979, 8.082, 8.596], [-2.016, 4.005, 8.614], [-0.068, 0.468, 9.838], [-3.878, 6.983, 9.847], [0.104, 3.57, 9.856], [2.021, 5.97, 9.878], [0.007, 8.597, 10.012], [-4.077, 4.134, 10.119], [-3.516, 9.46, 10.388], [-3.001, 2.292, 11.696], [-1.701, 10.763, 11.723], [-0.122, 2.0, 11.766], [-2.536, 5.202, 11.838], [-2.018, 7.953, 11.833], [-5.329, 5.597, 11.858], [3.552, 7.225, 11.966], [0.222, 4.781, 11.997], [-5.022, 8.357, 12.045], [0.746, 7.508, 12.092], [-4.128, 3.909, 13.626], [-0.515, 9.232, 13.647], [-3.698, 6.704, 13.666], [-1.354, 3.548, 13.691], [-3.24, 9.542, 13.664], [-6.899, 4.365, 13.694], [2.34, 8.915, 13.677], [1.402, 3.058, 13.727], [-1.008, 6.349, 13.739], [1.918, 5.879, 13.76], [0.695, 7.585, 15.49], [-1.705, 10.758, 15.554], [-0.126, 1.932, 15.618], [-2.551, 5.131, 15.565], [-4.926, 8.344, 15.526], [0.272, 4.752, 15.551], [-2.123, 7.968, 15.58], [3.499, 7.156, 15.496], [-2.94, 2.356, 15.567], [-5.323, 5.524, 15.551], [-3.343, 9.577, 17.382], [2.26, 8.749, 17.403], [-4.132, 3.939, 17.409], [1.494, 3.149, 17.375], [-0.899, 6.366, 17.373], [1.893, 5.989, 17.368], [-0.486, 9.12, 17.424], [-6.945, 4.308, 17.406], [-1.327, 3.559, 17.412], [-3.737, 6.754, 17.384], [3.46, 7.177, 19.28], [-2.914, 2.341, 19.275], [-5.356, 5.574, 19.203], [0.316, 4.751, 19.231], [-2.143, 7.924, 19.251], [-4.928, 8.366, 19.224], [0.711, 7.545, 19.329], [-1.724, 10.734, 19.243], [-0.119, 1.954, 19.238], [-2.511, 5.163, 19.228]]}, "structure_relaxed_in_r2scan": {"lattice_angstrom": [[4.01, 8.019, 0.0], [-8.019, 4.01, 0.0], [3.166, -3.048, 35.299]], "species": ["V", "V", "V", "V", "Pd", "Pd", "V", "Pd", "Pd", "Pd", "As", "As", "Pd", "Pd", "Pd", "Pd", "Pd", "Pd", "Pd", "Pd", "As", "Pd", "Ga", "Pd", "Ga", "Ga", "Ga", "Ga", "Pd", "Pd", "As", "As", "As", "As", "As", "Ga", "Ga", "Ga", "Ga", "Ga", "As", "As", "As", "As", "As", "Ga", "Ga", "Ga", "Ga", "Ga", "As", "As", "As", "As", "As", "Ga", "Ga", "Ga", "Ga", "Ga", "As", "As", "As", "As", "As", "Ga", "Ga", "Ga", "Ga", "Ga", "As", "As", "As", "As", "As", "Ga", "Ga", "Ga", "Ga", "Ga", "As", "As", "As", "As", "As", "Ga", "Ga", "Ga", "Ga", "Ga", "As", "As", "As", "As", "As", "Ga", "Pd", "Ga", "Pd", "Ga", "Ga", "Ga", "Pd", "Pd", "Pd", "Pd", "Pd", "Pd", "Pd", "Pd", "Pd", "Pd", "Pd", "V", "V", "V", "Pd", "V", "Pd", "Pd", "Pd", "V", "Pd", "Pd", "Pd", "Pd", "Pd", "Pd", "Pd", "Pd", "Pd", "Pd", "V", "V", "V", "V", "V", "Pd", "Pd", "Pd", "Pd", "Pd", "Pd", "Pd", "Pd", "Pd", "Pd", "Pd", "Pd", "Pd", "Pd", "Pd"], "cartesian_positions_angstrom": [[-7.755, 4.106, -14.351], [-2.065, 3.302, -14.324], [1.119, 5.799, -14.288], [-4.446, 6.665, -14.317], [1.446, 8.611, -14.24], [0.658, 3.158, -14.268], [-1.243, 8.922, -14.208], [-1.591, 6.219, -14.206], [-4.047, 9.271, -14.196], [-4.774, 3.857, -14.087], [-6.331, 5.476, -12.846], [-2.962, 4.866, -12.58], [-0.934, 1.798, -12.505], [2.785, 6.991, -12.522], [-2.428, 10.521, -12.426], [0.005, 7.324, -12.336], [-2.931, 7.562, -12.288], [-3.738, 2.044, -12.228], [-5.701, 8.085, -12.307], [-0.465, 4.566, -12.223], [-4.05, 9.387, -11.015], [-4.685, 4.287, -10.886], [1.676, 8.54, -10.82], [-7.313, 4.913, -10.482], [-0.818, 2.918, -10.302], [-0.562, 6.077, -10.233], [-1.32, 9.831, -10.189], [-5.455, 6.588, -10.133], [1.808, 5.986, -9.979], [-2.93, 6.083, -9.879], [-2.006, 8.024, -8.613], [-5.96, 3.765, -8.634], [-2.009, 4.102, -8.529], [1.927, 7.975, -8.47], [1.978, 4.136, -8.379], [-8.003, 4.002, -7.196], [-4.043, 4.015, -7.105], [-3.979, 8.095, -7.078], [-0.072, 8.002, -7.076], [-0.066, 4.027, -7.027], [-4.025, 2.007, -5.671], [-3.997, 6.04, -5.696], [-3.998, 10.074, -5.661], [-0.0, 1.974, -5.696], [-0.001, 6.026, -5.634], [2.005, 6.015, -4.253], [-2.005, 2.005, -4.253], [-2.005, 6.015, -4.253], [-2.005, 10.024, -4.253], [-6.015, 6.015, -4.253], [2.005, 8.019, -2.835], [-2.005, 4.01, -2.835], [-2.005, 8.019, -2.835], [-6.015, 4.01, -2.835], [2.005, 4.01, -2.835], [-4.01, 8.019, -1.418], [4.01, 8.019, -1.418], [0.0, 4.01, -1.418], [0.0, 8.019, -1.418], [-4.01, 4.01, -1.418], [-4.01, 10.024, 0.0], [0.0, 2.005, 0.0], [0.0, 6.015, 0.0], [-4.01, 2.005, 0.0], [-4.01, 6.015, 0.0], [-2.005, 6.015, 1.418], [-2.005, 10.024, 1.418], [-6.015, 6.015, 1.418], [2.005, 6.015, 1.418], [-2.005, 2.005, 1.418], [-2.005, 8.019, 2.835], [-6.015, 4.01, 2.835], [2.005, 4.01, 2.835], [2.005, 8.019, 2.835], [-2.005, 4.01, 2.835], [0.0, 4.01, 4.253], [0.0, 8.019, 4.253], [-4.01, 4.01, 4.253], [-4.01, 8.019, 4.253], [0.0, 0.0, 4.253], [0.005, 6.006, 5.715], [-4.053, 2.014, 5.652], [-3.953, 6.017, 5.654], [-4.048, 10.023, 5.692], [-0.014, 2.015, 5.664], [-5.974, 5.932, 6.992], [-2.055, 2.117, 7.042], [-2.046, 10.036, 7.088], [1.996, 5.952, 7.185], [-1.995, 6.022, 7.168], [1.94, 8.128, 8.469], [-6.022, 4.019, 8.505], [-5.901, 7.819, 8.576], [-1.983, 8.081, 8.577], [-2.049, 4.03, 8.621], [-0.052, 0.437, 9.85], [-3.905, 7.041, 9.853], [0.056, 3.549, 9.878], [2.037, 5.956, 9.905], [-0.004, 8.57, 10.017], [-4.113, 4.123, 10.142], [-3.492, 9.471, 10.455], [-2.996, 2.268, 11.718], [-1.694, 10.771, 11.75], [-0.124, 1.978, 11.789], [-2.529, 5.191, 11.817], [-1.982, 7.955, 11.791], [-5.314, 5.588, 11.883], [3.546, 7.217, 11.989], [0.234, 4.763, 12.02], [-5.028, 8.351, 12.055], [0.764, 7.503, 12.091], [-4.102, 3.901, 13.616], [-0.493, 9.209, 13.655], [-3.664, 6.698, 13.67], [-1.348, 3.544, 13.677], [-3.211, 9.514, 13.657], [-6.913, 4.371, 13.678], [2.343, 8.909, 13.683], [1.395, 3.047, 13.723], [-1.033, 6.352, 13.712], [1.926, 5.905, 13.778], [0.692, 7.583, 15.47], [-1.688, 10.751, 15.536], [-0.127, 1.927, 15.614], [-2.546, 5.118, 15.561], [-4.915, 8.329, 15.493], [0.263, 4.749, 15.528], [-2.109, 7.964, 15.578], [3.514, 7.146, 15.472], [-2.939, 2.348, 15.557], [-5.315, 5.515, 15.523], [-3.331, 9.579, 17.353], [2.265, 8.758, 17.387], [-4.132, 3.943, 17.382], [1.494, 3.134, 17.338], [-0.886, 6.352, 17.352], [1.898, 5.986, 17.334], [-0.474, 9.105, 17.413], [-6.939, 4.298, 17.38], [-1.328, 3.55, 17.401], [-3.738, 6.754, 17.359], [3.459, 7.174, 19.237], [-2.911, 2.339, 19.262], [-5.35, 5.578, 19.161], [0.327, 4.743, 19.2], [-2.14, 7.913, 19.235], [-4.934, 8.368, 19.189], [0.723, 7.53, 19.3], [-1.733, 10.722, 19.203], [-0.106, 1.95, 19.22], [-2.509, 5.167, 19.199]]}}], "notes_on_the_results": {"notes": ["in 2 of its 4 cells the two crystals have mixed, so the interface isn't abrupt: the barrier there is that of the mixed layer found, and not of the contact's own crystal and face, and the interface energy includes the heat of that reaction, as far as this thin cell and short search let it go", "the search could add or remove atoms at the chemical potentials given, as if from a reservoir, and the interface energy includes what that gained; had the two crystals been their only source, with pure elements left over, the same cells would give 0.65 J/m², or less if those elements reacted in turn", "the calculated gap is 0.2 to 0.4 eV narrower than the measured one"]}, "run_times": ["structure search with the learned potential PET-MAD, 5 runs (118 to 152 atoms): 556 to 1,234 s each on 16 vCPUs (AMD EPYC).", "r²SCAN relaxation in our DFT code, 4 runs (118 to 152 atoms): 118 to 444 s each on 16 vCPUs (AMD EPYC, Intel Xeon).", "r²SCAN single point in our DFT code (118 atoms): 1,025 s on 16 vCPUs (Intel Xeon).", "r²SCAN single point in our DFT code, 2 runs (128 to 132 atoms): 272 to 280 s each on 16 vCPUs (AMD EPYC).", "r²SCAN single point in our DFT code (152 atoms): 341 s on 60 vCPUs (Intel Xeon)."]}